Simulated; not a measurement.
{"formula": "C12H16FNO4", "space_group": "P-1", "property": "electric field gradients and quadrupole couplings", "method": {"name": "r²SCAN+rVV10", "program": "dft", "known_error": "In our tests on 74 crystals, 83 quadrupole couplings of various elements lay typically 10% from the measured ones, and within 25% four times in five, though small ones can be far off."}, "notes": ["The gradients are for atoms at rest. Vzz is the tensor's principal value of largest size. A coupling is the size of eQVzz/h, for the isotope's tabulated quadrupole moment Q (Stone, IAEA, INDC(NDS)-0833, 2021). A site's number counts its element's sites in the structure's order.", "Our tests had no ²H, and no ¹⁴N in a molecule. Where water or a CH₃, NH₃ or NH₄ group turns, a measured coupling is an average, and can be far smaller.", "The remaining notes are on the crystal's structure and ground state.", "In a crystal of molecules, the gap in r²SCAN+rVV10 was typically 35 to 45% narrower than by G₀W₀ in our tests."], "caution": "Some of these results are doubtful; see the notes after them.", "values": {"sites": {"C1": {"Vzz_1e21_V_per_m2": 3.19, "asymmetry": 0.22}, "C2": {"Vzz_1e21_V_per_m2": -3.36, "asymmetry": 0.22}, "C3": {"Vzz_1e21_V_per_m2": 2.07, "asymmetry": 0.22}, "C4": {"Vzz_1e21_V_per_m2": 3.34, "asymmetry": 0.38}, "C5": {"Vzz_1e21_V_per_m2": 3.77, "asymmetry": 0.29}, "C6": {"Vzz_1e21_V_per_m2": 2.13, "asymmetry": 0.15}, "C7": {"Vzz_1e21_V_per_m2": 2.28, "asymmetry": 0.12}, "C8": {"Vzz_1e21_V_per_m2": 3.72, "asymmetry": 0.21}, "C9": {"Vzz_1e21_V_per_m2": 4.36, "asymmetry": 0.11}, "C10": {"Vzz_1e21_V_per_m2": 2.39, "asymmetry": 0.15}, "C11": {"Vzz_1e21_V_per_m2": 4.42, "asymmetry": 0.86}, "C12": {"Vzz_1e21_V_per_m2": 3.83, "asymmetry": 0.19}, "H1": {"Vzz_1e21_V_per_m2": 2.7, "asymmetry": 0.05, "isotope": "2H", "quadrupole_coupling_size_MHz": 0.186, "highest_NQR_line_MHz": 0.142}, "H2": {"Vzz_1e21_V_per_m2": 2.06, "asymmetry": 0.05, "isotope": "2H", "quadrupole_coupling_size_MHz": 0.142, "highest_NQR_line_MHz": 0.108}, "H3": {"Vzz_1e21_V_per_m2": 2.68, "asymmetry": 0.05, "isotope": "2H", "quadrupole_coupling_size_MHz": 0.185, "highest_NQR_line_MHz": 0.141}, "H4": {"Vzz_1e21_V_per_m2": 2.86, "asymmetry": 0.07, "isotope": "2H", "quadrupole_coupling_size_MHz": 0.197, "highest_NQR_line_MHz": 0.152}, "H5": {"Vzz_1e21_V_per_m2": 2.71, "asymmetry": 0.07, "isotope": "2H", "quadrupole_coupling_size_MHz": 0.187, "highest_NQR_line_MHz": 0.144}, "H6": {"Vzz_1e21_V_per_m2": 2.57, "asymmetry": 0.03, "isotope": "2H", "quadrupole_coupling_size_MHz": 0.178, "highest_NQR_line_MHz": 0.135}, "H7": {"Vzz_1e21_V_per_m2": 2.7, "asymmetry": 0.04, "isotope": "2H", "quadrupole_coupling_size_MHz": 0.187, "highest_NQR_line_MHz": 0.142}, "H8": {"Vzz_1e21_V_per_m2": 2.94, "asymmetry": 0.06, "isotope": "2H", "quadrupole_coupling_size_MHz": 0.203, "highest_NQR_line_MHz": 0.156}, "H9": {"Vzz_1e21_V_per_m2": 1.89, "asymmetry": 0.01, "isotope": "2H", "quadrupole_coupling_size_MHz": 0.13, "highest_NQR_line_MHz": 0.098}, "H10": {"Vzz_1e21_V_per_m2": 2.71, "asymmetry": 0.07, "isotope": "2H", "quadrupole_coupling_size_MHz": 0.187, "highest_NQR_line_MHz": 0.144}, "H11": {"Vzz_1e21_V_per_m2": 2.92, "asymmetry": 0.06, "isotope": "2H", "quadrupole_coupling_size_MHz": 0.202, "highest_NQR_line_MHz": 0.155}, "H12": {"Vzz_1e21_V_per_m2": 2.62, "asymmetry": 0.08, "isotope": "2H", "quadrupole_coupling_size_MHz": 0.181, "highest_NQR_line_MHz": 0.14}, "H13": {"Vzz_1e21_V_per_m2": 2.59, "asymmetry": 0.07, "isotope": "2H", "quadrupole_coupling_size_MHz": 0.179, "highest_NQR_line_MHz": 0.137}, "H14": {"Vzz_1e21_V_per_m2": 2.59, "asymmetry": 0.07, "isotope": "2H", "quadrupole_coupling_size_MHz": 0.179, "highest_NQR_line_MHz": 0.137}, "H15": {"Vzz_1e21_V_per_m2": 2.66, "asymmetry": 0.08, "isotope": "2H", "quadrupole_coupling_size_MHz": 0.184, "highest_NQR_line_MHz": 0.142}, "H16": {"Vzz_1e21_V_per_m2": 2.92, "asymmetry": 0.07, "isotope": "2H", "quadrupole_coupling_size_MHz": 0.202, "highest_NQR_line_MHz": 0.155}, "O1": {"Vzz_1e21_V_per_m2": 17.5, "asymmetry": 0.73, "isotope": "17O", "quadrupole_coupling_size_MHz": 10.8, "highest_NQR_line_MHz": 2.99}, "O2": {"Vzz_1e21_V_per_m2": -18.9, "asymmetry": 0.86, "isotope": "17O", "quadrupole_coupling_size_MHz": 11.7, "highest_NQR_line_MHz": 3.16}, "O3": {"Vzz_1e21_V_per_m2": -12.1, "asymmetry": 0.49, "isotope": "17O", "quadrupole_coupling_size_MHz": 7.51, "highest_NQR_line_MHz": 2.16}, "O4": {"Vzz_1e21_V_per_m2": -12.6, "asymmetry": 0.53, "isotope": "17O", "quadrupole_coupling_size_MHz": 7.82, "highest_NQR_line_MHz": 2.23}, "N": {"Vzz_1e21_V_per_m2": -3.52, "asymmetry": 0.85, "Vzz_axis": "at 39° to the line to its nearest atom, an H", "isotope": "14N", "quadrupole_coupling_size_MHz": 1.74, "highest_NQR_line_MHz": 1.68}, "F": {"Vzz_1e21_V_per_m2": 27.6, "asymmetry": 0.14}}}, "structure": {"cell": {"a": 5.599, "b": 10.015, "c": 10.307, "alpha": 89.82, "beta": 84.3, "gamma": 82.34}, "sites": [["C", "2i", 0.0024, 0.2743, 0.2304], ["C", "2i", 0.0178, 0.6656, 0.3575], ["C", "2i", 0.037, 0.7, 0.226], ["C", "2i", 0.0727, 0.0285, 0.2249], ["C", "2i", 0.1764, 0.2718, 0.1075], ["C", "2i", 0.1996, 0.5749, 0.4052], ["C", "2i", 0.2418, 0.6476, 0.1445], ["C", "2i", 0.2407, 0.036, 0.1021], ["C", "2i", 0.3574, 0.1918, 0.5963], ["C", "2i", 0.3999, 0.5198, 0.3239], ["C", "2i", 0.4193, 0.5592, 0.1949], ["C", "2i", 0.4447, 0.8435, 0.5154], ["H", "2i", 0.0164, 0.3618, 0.2905], ["H", "2i", 0.054, 0.8582, 0.6106], ["H", "2i", 0.1126, 0.976, 0.7982], ["H", "2i", 0.1016, 0.2318, 0.815], ["H", "2i", 0.1265, 0.3588, 0.0473], ["H", "2i", 0.1327, 0.9423, 0.2839], ["H", "2i", 0.1842, 0.7243, 0.792], ["H", "2i", 0.1802, 0.5465, 0.5066], ["H", "2i", 0.2397, 0.1567, 0.3383], ["H", "2i", 0.2325, 0.9499, 0.0389], ["H", "2i", 0.2619, 0.6752, 0.0428], ["H", "2i", 0.2869, 0.0986, 0.6274], ["H", "2i", 0.3613, 0.2749, 0.1336], ["H", "2i", 0.4278, 0.0345, 0.1266], ["H", "2i", 0.438, 0.2333, 0.677], ["H", "2i", 0.4635, 0.5542, 0.6406], ["O", "2i", 0.1691, 0.2865, 0.5535], ["O", "2i", 0.1717, 0.1544, 0.0302], ["O", "2i", 0.2441, 0.896, 0.4821], ["O", "2i", 0.4903, 0.8208, 0.6313], ["N", "2i", 0.0676, 0.1508, 0.306], ["F", "2i", 0.3803, 0.4913, 0.8837]], "relaxed_in": "r²SCAN+rVV10", "starting_structure": "a measured one from the Crystallography Open Database"}, "ground_state": {"method": "r²SCAN+rVV10", "program": "dft", "energy_above_hull_meV_per_atom": 223, "magnetic_order": "none"}, "notes_on_the_results": {"notes": ["By Löwdin's projections, N's p orbital along the axis of Vzz holds 1.44 electrons, and the two across it 1.26 each on average. These counts move charge from anions to cations, so they compare only between sites with like neighbours, and to about 0.03 electron. In our tests an imbalance of under 0.2 electron followed the gradient poorly.", "Where the asymmetry is near 1, Vzz's sign and axis say little.", "The remaining notes are on the crystal's structure and ground state.", "Its volume ends 7% smaller than in the measured structure from which it began. The calculation leaves out thermal and zero-point expansion."]}, "run_times": {"this_property": ["r²SCAN+rVV10 single point with electric field gradients (68 atoms, 72 k-points): 26 s on 16 vCPUs (AMD EPYC).", "r²SCAN+rVV10 single point (68 atoms, 72 k-points): 44 s on 16 vCPUs (AMD EPYC).", "Together these used 19 vCPU-minutes."]}}